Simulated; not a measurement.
{"formula": "AgCuGaF6", "space_group": "C2/c", "property": "lattice thermal conductivity", "of": {"temperature_K": 600}, "method": {"name": "the phonons' Boltzmann equation with three-phonon, four-phonon and isotope scattering but none by spins, and wave-like tunnelling between branches, on forces from r²SCAN", "program": "The DFT code, phono3py 4.13 and FourPhonon 1.3, with our own scripts for the force constants", "known_error": "In our tests near 300 K, some in PBEsol, crystals that were too anharmonic for this method or had imaginary modes came out at 0.3 to 4 times the measured value."}, "notes": ["The crystal is taken as perfectly ordered, and any mixing of its elements on one kind of site, as in a solid solution, would usually lower the conductivity, and greatly if their masses differ widely.", "The forces are those of the antiferromagnetic state that was calculated, at 0 K. Heat that the spins carry is left out, and so is their scattering of phonons. That scattering would lower the lattice's part, above all where the spins are disordered. In our test at 300 K, MnF₂, MnO and MnTe, and NiO and Fe₂O₃ with a U, came out at 0.7 to 1.4 times their measured conductivities, but Cr₂O₃ at 3.4 times.", "An element's sites are numbered in the order in which the structure lists them.", "Wavevectors q are in the reciprocal axes of the conventional cell.", "The remaining notes are on the crystal's structure and ground state.", "r²SCAN can choose the wrong magnetic order, or give one to a crystal that really has none."], "caution": "Some of these results are doubtful; see the notes after them.", "structure": {"cell": {"a": 5.409, "b": 8.794, "c": 10.287, "beta": 91.47}, "sites": [["Ag", "4a", 0, 0, 0], ["Cu", "4e", 0, 0.3309, 0.25], ["Ga", "4e", 0, 0.6686, 0.25], ["F", "8f", 0.1244, 0.4998, 0.8519], ["F", "8f", 0.151, 0.193, 0.8623], ["F", "8f", 0.1947, 0.1785, 0.3428]], "relaxed_in": "r²SCAN", "starting_structure": "a calculated one from the Alexandria database"}, "values": {"conductivity_W_per_m_K": null}, "ground_state": {"method": "r²SCAN", "program": "dft", "energy_above_hull_meV_per_atom": 34, "magnetic_order": "antiferromagnetic", "kind_of_order_is_decided_in_this_method": false}, "notes_on_the_results": {"notes": ["The conductivity isn't settled, since in displacements as large as thermal motion's at 600 K the cubic forces are 30.6% of the harmonic ones, and we trust force constants of the lattice at rest only up to 30%. The fitted force constants give no imaginary phonon.", "Its phonons' widths are on average 14.3% of their frequencies, where we trust this perturbation theory only up to 8%. The solution itself came to 0.89 W/(m K), as a mean over directions. That and the figures below may be far off, and count as no values. In our tests, crystals that were too anharmonic mostly came out at 0.4 to 0.9 times their measured conductivities, but CuI at 4 times. The force constants were fitted to the forces in 40 randomly displaced supercells, with Born charges found by perturbation theory with PBEsol+U, on the crystal as relaxed in that, with a U of 7 eV on Cu.", "By direction, the solution came to 0.97 W/(m K) along a, 1.13 along b and 0.56 along c, and its principal values are 0.54, 0.99 and 1.13. The lowest lies 11° from c.", "The heat capacity is 2.92 MJ/(m³ K). In displacements as large as classical thermal motion's, the cubic forces are 31% of the harmonic ones. The strongest bonds set that figure, which says little of a loosely held atom. Over all the modes, most of which carry little heat, the phonons' widths are on average 14.3% of their frequencies. Four-phonon collisions make 27% of the scattering of those that carry the heat.", "Half of the heat is carried by phonons below 44 cm⁻¹, and nine tenths below 215, in a spectrum that reaches 561. Half is carried by free paths of over 1.8 nm, in modes that hold 1.7% of the heat capacity. Half is carried by phonons that are faster than 1.6 km/s, and half by those that live longer than 1.2 ps. These medians follow whichever modes still carry the heat, so more scattering can raise them. Those figures are of the mean over directions. In the worst one, half of the heat is carried by modes that hold 0.75% of the heat capacity, and the carriers' velocities have a median component that way of 1.0 km/s, and their lifetimes a median of 1.5 ps. In the best, those are 1.2%, 1.3 km/s and 1.0 ps.", "By frequency, in steps of 50 cm⁻¹ from zero, the shares of the heat are 57, 21, 6, 4, 5, 2 and 1%, with 5% above 350. By branch, counted from the lowest at each wavevector, the first 6 carry 15, 24, 15, 10, 6 and 3%, and the other 48 together 28%.", "These are the 8 modes with the largest shares of the heat on this mesh of 350 wavevectors, each with its number of equivalent wavevectors, its frequency, speed and lifetime, and their joint share: branch 2 at q = (1/7, 0, 0), ×2, 18 cm⁻¹, 2.1 km/s, 14 ps, 3.7%; branch 3 at q = (0, 1/5, 0), ×2, 36 cm⁻¹, 4.5 km/s, 3.0 ps, 3.2%; branch 2 at q = (0, 1/5, 1/5), ×4, 18 cm⁻¹, 2.1 km/s, 5.5 ps, 2.1%; branch 3 at q = (1/7, 0, 0), ×2, 37 cm⁻¹, 4.0 km/s, 2.1 ps, 2.1%; branch 3 at q = (0, 0, 1/5), ×2, 20 cm⁻¹, 2.9 km/s, 5.0 ps, 1.8%; branch 2 at q = (1/7, 1/5, 0), ×4, 26 cm⁻¹, 2.3 km/s, 2.8 ps, 1.4%; branch 2 at q = (1/7, 1/5, −1/5), ×4, 25 cm⁻¹, 2.1 km/s, 3.7 ps, 1.4%; branch 1 at q = (0, 1/5, 1/5), ×4, 18 cm⁻¹, 1.8 km/s, 4.7 ps, 1.3%. The modes nearest Γ also stand for the longer waves that the mesh misses, so their shares, and those of the lowest frequencies, depend on the mesh. The four-phonon rates are sampled at random, so the lifetime and share of a mode that is scattered mostly that way can be far off.", "It would be 17% higher without four-phonon scattering, the same with one isotope of each element, and the same by relaxation times. Tunnelling between modes gives 61% of it, or 0.54 W/(m K), which is left out of the shares of the heat above. Our own correction for the longest sound waves, which phono3py's mesh samples poorly, gives 5% of the conductivity. In grains of 100 nm, whose walls scatter every phonon, it is 0.87 W/(m K), or 98% as much. That includes 0.54 W/(m K) of tunnelling, which was calculated again with the walls' scattering added to the modes' widths. Of the heat in those grains, tunnelling aside, half is carried below 45 cm⁻¹ and nine tenths below 218, and the lowest three branches carry 52%. With tunnelling, the conductivity within such a grain is 0.94 W/(m K) along a, 1.11 along b and 0.55 along c. Tunnelling isn't calculated again for the mean values without four-phonon scattering and with one isotope of each element, but is held at 0.54 W/(m K).", "By the fitted force constants, the lowest optical mode at Γ is 45 cm⁻¹, moving the atoms mostly along a, with 45% of its kinetic energy on F (16% on F3 and 15% on F1), 28% on Cu and 28% on Ga; and the lowest mode of the waves that double the cell, at q = (0, 0, 1/2), is 28 cm⁻¹, with 35% of its kinetic energy on F (12% on F2 and 12% on F1), 24% on Ag, 21% on Ga and 20% on Cu. Under 40 cm⁻¹ the fit can be off by tens of cm⁻¹, and can hide a weak instability. A mode can be low because its atoms are heavy, so these shares needn't show which atom is held most loosely.", "At 600 K its phonons are strongly damped. Heat then also shifts their frequencies, which is left out, and can change the value by a third or more.", "A separate calculation of its harmonic spectrum, by frozen waves, found no imaginary mode at its own wavevectors.", "The remaining notes are on the crystal's structure and ground state.", "The crystal's relaxation began in space group P-31c with 18 atoms in the primitive cell, and didn't keep that symmetry.", "The magnetic order is undecided, since the lowest states are too close to rank with confidence.", "The gap depends on the order: in r²SCAN and on the same k-points, another state, with a net moment of 1.0 μB per formula unit, has a gap that is 0.08 eV narrower.", "Against the structure on which the magnetic orders were first compared, the lowest one's relaxation strains the crystal by up to 4.0% and shifts atoms by up to 0.14 Å.", "Without a U, the gap in r²SCAN of a compound with moments on an open d shell can be several times too narrow."]}, "run_times": {"this_property": ["Drawing of randomly displaced supercells: 3 s on 4 vCPUs (Intel Xeon).", "r²SCAN single point, 44 runs (spin-polarised): from 50 s (108 atoms, 6 k-points) to 7.2 min (180 atoms, 9 k-points) on 16 vCPUs (AMD EPYC), summing to 85 min.", "PBEsol+U single point, 2 runs (36 atoms, 24 k-points, spin-polarised): 43 to 50 s each on 4 vCPUs (AMD EPYC).", "PBEsol+U single point, 2 runs (spin-polarised): 23 s (18 atoms, 180 k-points) and 64 s (36 atoms, 90 k-points) on 16 vCPUs (AMD EPYC).", "PBEsol+U search for the lowest filling of the orbitals (36 atoms, 6 k-points, spin-polarised, light settings): 97 s on 4 vCPUs (AMD EPYC).", "PBEsol+U relaxation (36 atoms, 24 k-points, spin-polarised, 7 steps): 49 s on 16 vCPUs (AMD EPYC).", "PBEsol+U single point with band energies, 2 runs (18 atoms, 180 k-points, spin-polarised): 28 s (bands at 48 k-points) and 43 s (bands at 95 k-points) on 16 vCPUs (AMD EPYC).", "PBEsol+U DFPT permittivity and Born charges with their ground state (18 atoms, 108 k-points, further k-points of its own for the field's response, spin-polarised): 99 s on 16 vCPUs (AMD EPYC).", "phono3py and FourPhonon, phonon Boltzmann transport with three-phonon scattering and randomly sampled four-phonon processes, after a fit of force constants to given forces (18 atoms, 350 three-phonon q-points): 7.8 min on 16 vCPUs (AMD EPYC).", "Together these used 26 vCPU-hours."]}}